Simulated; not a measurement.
{"formula": "Ag2ZnGeS4", "space_group": "I-4", "property": "large polarons", "method": {"name": "r²SCAN, by Fröhlich's model and Feynman's solution of it, from the band masses, the Born charges and the vibrations at Γ", "program": "dft", "known_error": "In our tests on six simple semiconductors and halides, the electrons' coupling lay within 20% of the value that follows from measurements in five (listed by Devreese, arXiv:cond-mat/0004497) and was half of it in CuCl (whose measured phonon we took from memory), and holes, edges of d or f bands and compounds of Pb, Bi or Po weren't tested."}, "notes": ["Masses are in electron masses, at the polar phonons' energy from each band edge, and α is the Fröhlich coupling. The model leaves out short-range forces, which can trap a carrier whatever its α.", "Here k is in the reciprocal vectors of the cell that is given.", "The remaining notes are on the crystal's structure and ground state.", "r²SCAN puts Cu's and Ag's filled d levels too high, so such a compound's gap is typically 0.6 to 1.1 eV too narrow, and can close."], "caution": "Some of these results are doubtful; see the notes after them.", "values": {"electron_frohlich_coupling": 0.4, "electron_polaron_binding_meV": 14, "electron_polaron_mass_m_e": 0.21, "hole_frohlich_coupling": 0.875, "hole_polaron_binding_meV": 31, "hole_polaron_mass_m_e": 1.0, "mean_longitudinal_polar_phonon_meV": 35}, "structure": {"cell": {"a": 5.744, "c": 10.411}, "sites": [["Ag", "2a", 0, 0, 0], ["Ag", "2c", 0, 0.5, 0.25], ["Zn", "2b", 0, 0, 0.5], ["Ge", "2d", 0, 0.5, 0.75], ["S", "8g", 0.2101, 0.2598, 0.6275]], "relaxed_in": "r²SCAN", "starting_structure": "a calculated one from the Materials Project"}, "ground_state": {"method": "r²SCAN", "program": "dft", "energy_above_hull_meV_per_atom": 0, "magnetic_order": "none"}, "notes_on_the_results": {"notes": ["ε∞ is 6.48 and ε₀ is 9.20, and 1/ε∞ − 1/ε₀, as a mean over directions, is 0.0458. The longitudinal polar modes that screen most lie between 19 and 49 meV.", "Electrons, at Γ: the conductivity mass is 0.19, and α uses ⟨√m⟩² = 0.19. Summed over the polar modes, α is 0.40, and with a mean phonon of 35 meV the length √(ħ/2mω) is 24.1 Å. The polaron is bound by 14.0 meV, and its mass is 0.21.", "Holes, at Γ: the conductivity mass is 0.86, and α uses ⟨√m⟩² = 0.91. Summed over the polar modes, α is 0.88, and with a mean phonon of 35 meV the length √(ħ/2mω) is 11.0 Å. The polaron is bound by 30.8 meV, and its mass is 1.0. With the band's anisotropy, the coupling adds to the polaron's mass, to first order, as α = 1.12 would in a round band. By direction and band, the masses run from about 0.24 to 1.8 or more, so one mass stands for them only roughly. Another valley at a point near k = (0.58, 0.03, 0), 0.12 eV further from the gap, is left out.", "Each band within 0.12 eV of an edge is calculated out to 0.4 Å⁻¹ from it, and interpolated smoothly between the calculated directions. The conductivity mass is from the carriers' mean squared speed in those bands, by Boltzmann's weights. Their kT is set to two fifths of the phonons' energy, so that a parabolic band's current would be carried at that energy.", "For the coupling and the range of masses, a band is taken as a parabola in each direction, which understates α and the polaron's mass where it flattens further out. Where it doesn't reach the phonons' energy, the parabola is fitted where it comes nearest to that, and is rough. In the coupling, a split-off band counts by its Boltzmann factor at 300 K, or is left out if it's over 0.04 eV away and flat in some direction. A polaron's mass is the conductivity mass times the factor that Feynman's whole solution gives for the ellipsoid that best fits its band.", "With so narrow a calculated gap, ε∞ and a light band's mass can be far off, and the polarons' values with them."]}, "run_times": {"this_property": ["r²SCAN DFPT Γ-point phonons, permittivity and Born charges with their ground state (8 atoms, 128 k-points, 128-point k-mesh for the field's response in a reduced basis): 2.5 min on 16 vCPUs (AMD EPYC).", "r²SCAN single point with band energies, 5 runs (8 atoms, 4×4×4 k-mesh): from 12 s (bands at 15 k-points) to 41 s (bands at 169 k-points) on 4 vCPUs (Intel Xeon), summing to 96 s.", "Together these used 46 vCPU-minutes."]}}